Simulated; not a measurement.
{"series": "Exchange of hydroxide, oxide or water for H₃PO₄, to give M(VI) with 1 × phosphate, at a net charge of −2", "what_changes": "the element M", "about": "These values are gathered from the members' own records, and the series may have further members that aren't given here. A pair of members is compared in the methods that have both. The methods disagree on it if two put it in opposite orders, each by more than any stated margin, and it's otherwise too close to tell if one is within that margin. Signs are counted likewise. A percentage is null where the mean size is within the margin. Agreement between methods doesn't show that they're right.", "quantities": [{"quantity": "log₁₀ K of exchange, with 12 outer waters", "methods_and_checks": ["Single points in def2-TZVPD and SMD water, with any CCSD(T) in a local approximation (DLPNO) and near its basis limit, on B3LYP-D4's structures and vibrations of the lowest forms that a learned potential proposed, at 25 °C. Any CCSD(T) has ωB97M-V's outer waters. All methods share their arrangements, which scatter by about 6 kJ/mol a solute, so small differences between members may be chance. We found too few measured constants of this sort to check it. As a rough guide, this is the check of our binding constants. Against 553 binding constants that were measured, or follow from measured constants, ωB97M-V's values with 12 outer waters were 2.5 powers of ten off on average (50% of their mean size), with a mean error of +1.8.", "The local approximation can err more for a metal's oxo ions than for other species. On seven such reactions it was within 0.04 eV of canonical CCSD(T) for four, and off by 1.0, 2.2 and 2.3 powers of ten for the rest, the last being for HMnO₄'s pKa with no outer waters, which it puts at −2.0 against the canonical −4.3 (about 50% off)."], "members": [{"member": "Mo", "note": "[MoO₄]²⁻ + H₃PO₄ ⇌ [MoO₃(HPO₄)]²⁻ + H₂O.", "ωB97M-V": 3.4, "PBE0-D3(BJ)": 2.0, "r²SCAN-D4": 0.8, "CCSD(T)": 4.5}, {"member": "W", "note": "[WO₄]²⁻ + H₃PO₄ + H₂O ⇌ [WO₂(HPO₄)(OH)₂(H₂O)]²⁻.", "ωB97M-V": 6.8, "PBE0-D3(BJ)": 1.6, "r²SCAN-D4": 3.7, "CCSD(T)": 5.0}], "agreement": {"margin": 0.5, "all methods": {"on_each_member's_sign": {"agree": 2, "disagree": 0}, "on_each_pair's_order": {"agree": 0, "disagree": 0, "too_close_to_tell": 1}}, "PBE0-D3(BJ) against ωB97M-V": {"on_each_member's_sign": {"agree": 2, "disagree": 0}, "on_each_pair's_order": {"agree": 0, "disagree": 0, "too_close_to_tell": 1}, "mean_difference": -3.3, "mean_absolute_difference_as_percent_of_the_mean_size": 64.7, "mean_absolute_difference_in_changes_between_members_as_percent_of_their_mean_size": 111.8}, "r²SCAN-D4 against ωB97M-V": {"on_each_member's_sign": {"agree": 2, "disagree": 0}, "on_each_pair's_order": {"agree": 1, "disagree": 0}, "mean_difference": -2.85, "mean_absolute_difference_as_percent_of_the_mean_size": 55.9, "mean_absolute_difference_in_changes_between_members_as_percent_of_their_mean_size": 14.7}, "CCSD(T) against ωB97M-V": {"on_each_member's_sign": {"agree": 2, "disagree": 0}, "on_each_pair's_order": {"agree": 0, "disagree": 0, "too_close_to_tell": 1}, "mean_difference": -0.35, "mean_absolute_difference_as_percent_of_the_mean_size": 28.4, "mean_absolute_difference_in_changes_between_members_as_percent_of_their_mean_size": 85.3}}}, {"quantity": "log₁₀ K of exchange, with no outer waters", "methods_and_checks": ["Single points in def2-TZVPD and SMD water, with any CCSD(T) in a local approximation (DLPNO) and near its basis limit, on B3LYP-D4's structures and vibrations of the lowest forms that a learned potential proposed, at 25 °C. Each species' form was chosen by ωB97M-V, allowing for outer waters, and so needn't be its lowest without them, or in another method. We found too few measured constants of this sort to check it. As a rough guide, this is the check of our binding constants. Against 553 binding constants that were measured, or follow from measured constants, ωB97M-V's values with no outer waters were 9.3 powers of ten off on average (185% of their mean size), with a mean error of +9.3.", "The local approximation can err more for a metal's oxo ions than for other species. On seven such reactions it was within 0.04 eV of canonical CCSD(T) for four, and off by 1.0, 2.2 and 2.3 powers of ten for the rest, the last being for HMnO₄'s pKa with no outer waters, which it puts at −2.0 against the canonical −4.3 (about 50% off)."], "members": [{"member": "Mo", "note": "[MoO₄]²⁻ + H₃PO₄ ⇌ [MoO₃(HPO₄)]²⁻ + H₂O.", "ωB97M-V": 9.4, "PBE0-D3(BJ)": 9.2, "r²SCAN-D4": 8.6, "LC-ωPBE-D3(BJ)": 10.1, "CCSD(T)": 10.5}, {"member": "W", "note": "[WO₄]²⁻ + H₃PO₄ + H₂O ⇌ [WO₂(HPO₄)(OH)₂(H₂O)]²⁻.", "ωB97M-V": 9.4, "PBE0-D3(BJ)": 8.1, "r²SCAN-D4": 10.0, "LC-ωPBE-D3(BJ)": 9.6, "CCSD(T)": 7.6}], "agreement": {"margin": 0.5, "all methods": {"on_each_member's_sign": {"agree": 2, "disagree": 0}, "on_each_pair's_order": {"agree": 0, "disagree": 1}}, "PBE0-D3(BJ) against ωB97M-V": {"on_each_member's_sign": {"agree": 2, "disagree": 0}, "on_each_pair's_order": {"agree": 0, "disagree": 0, "too_close_to_tell": 1}, "mean_difference": -0.75, "mean_absolute_difference_as_percent_of_the_mean_size": 8.0, "mean_absolute_difference_in_changes_between_members_as_percent_of_their_mean_size": null}, "r²SCAN-D4 against ωB97M-V": {"on_each_member's_sign": {"agree": 2, "disagree": 0}, "on_each_pair's_order": {"agree": 0, "disagree": 0, "too_close_to_tell": 1}, "mean_difference": -0.1, "mean_absolute_difference_as_percent_of_the_mean_size": 7.4, "mean_absolute_difference_in_changes_between_members_as_percent_of_their_mean_size": null}, "LC-ωPBE-D3(BJ) against ωB97M-V": {"on_each_member's_sign": {"agree": 2, "disagree": 0}, "on_each_pair's_order": {"agree": 0, "disagree": 0, "too_close_to_tell": 1}, "mean_difference": 0.45, "mean_absolute_difference_as_percent_of_the_mean_size": 4.8, "mean_absolute_difference_in_changes_between_members_as_percent_of_their_mean_size": null}, "CCSD(T) against ωB97M-V": {"on_each_member's_sign": {"agree": 2, "disagree": 0}, "on_each_pair's_order": {"agree": 0, "disagree": 0, "too_close_to_tell": 1}, "mean_difference": -0.35, "mean_absolute_difference_as_percent_of_the_mean_size": 15.4, "mean_absolute_difference_in_changes_between_members_as_percent_of_their_mean_size": null}}}, {"quantity": "the product's shortest bond from the centre to that ligand, in Å", "methods_and_checks": ["B3LYP-D4 in C-PCM water, with no outer waters. Each species' form was chosen by ωB97M-V, allowing for outer waters, and so needn't be its lowest without them, or in another method."], "members": [{"member": "Mo", "note": "In [MoO₃(HPO₄)]²⁻.", "B3LYP-D4": 1.921}, {"member": "W", "note": "In [WO₂(HPO₄)(OH)₂(H₂O)]²⁻.", "B3LYP-D4": 2.115}]}]}